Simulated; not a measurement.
{"formula": "C13H10Cl2O3", "space_group": "P-1", "property": "spin–orbit splittings at the band edges", "method": {"name": "r²SCAN with spin–orbit coupling", "program": "dft", "known_error": "In our tests on 11 semiconductors with no atom heavier than tellurium, r²SCAN's split-off energies were typically 5% under the measured ones (in Carrier and Wei, arXiv:cond-mat/0403409), while its gaps are usually too narrow, and its spin splittings have had only one test against measurement (Sakano et al., arXiv:1205.3005)."}, "notes": ["The bands, and so the gap, were made self-consistent with spin–orbit coupling, with no atom moved.", "The crystal has an inversion, which with time reversal keeps every level twofold, so no band's spins are split.", "Coordinates of k are in the reciprocal axes of the conventional cell.", "The remaining notes are on the crystal's structure and ground state.", "In a crystal of molecules, the gap in r²SCAN+rVV10 was typically 35 to 45% narrower than by G₀W₀ in our tests."], "structure": {"cell": {"a": 7.818, "b": 8.374, "c": 9.667, "alpha": 82.06, "beta": 71.33, "gamma": 78.66}, "sites": [["C", "2i", 0.032, 0.225, 0.3858], ["C", "2i", 0.1155, 0.304, 0.0501], ["C", "2i", 0.1133, 0.6615, 0.5075], ["C", "2i", 0.187, 0.312, 0.2921], ["C", "2i", 0.2073, 0.3422, 0.1383], ["C", "2i", 0.1979, 0.3694, 0.9072], ["C", "2i", 0.2517, 0.8436, 0.2822], ["C", "2i", 0.2616, 0.7558, 0.4135], ["C", "2i", 0.3352, 0.4427, 0.9161], ["C", "2i", 0.3791, 0.9422, 0.202], ["C", "2i", 0.4098, 0.7659, 0.4609], ["C", "2i", 0.4605, 0.1366, 0.6163], ["C", "2i", 0.4796, 0.047, 0.744], ["H", "2i", 0.0019, 0.2375, 0.0849], ["H", "2i", 0.0332, 0.8234, 0.6802], ["H", "2i", 0.0483, 0.6199, 0.4373], ["H", "2i", 0.0894, 0.1225, 0.4496], ["H", "2i", 0.1602, 0.3688, 0.8095], ["H", "2i", 0.2416, 0.4429, 0.5222], ["H", "2i", 0.3477, 0.129, 0.5768], ["H", "2i", 0.3654, 0.0105, 0.1018], ["H", "2i", 0.4353, 0.5076, 0.8365], ["H", "2i", 0.4217, 0.6966, 0.5617], ["O", "2i", 0.1823, 0.5267, 0.591], ["O", "2i", 0.2912, 0.3561, 0.3469], ["O", "2i", 0.343, 0.4272, 0.0546], ["Cl", "2i", 0.0694, 0.8395, 0.2169], ["Cl", "2i", 0.3255, 0.9177, 0.8405]], "relaxed_in": "r²SCAN+rVV10", "starting_structure": "a measured one from the Crystallography Open Database"}, "values": {"r²SCAN_gap_without_the_coupling_eV": 3.07, "r²SCAN_gap_with_the_coupling_eV": 3.07, "valence_top_at": "zone-boundary point k = (0.5, 0.5, 0)", "conduction_bottom_at": "near k = (0.42, −0.21, 0.21)", "valence_spin_splitting_meV": 0, "valence_spin_splitting_coefficient_α_eV_Å": 0, "conduction_spin_splitting_meV": 0, "conduction_spin_splitting_coefficient_α_eV_Å": 0}, "ground_state": {"method": "r²SCAN+rVV10", "program": "dft", "energy_above_hull_meV_per_atom": 273, "magnetic_order": "none"}, "notes_on_the_results": {"notes": ["Without the coupling, neither edge is a threefold level that lies clear of the other bands, so no split-off energy is given.", "The remaining notes are on the crystal's structure and ground state.", "Its volume ends 8% smaller than in the measured structure from which it began. The calculation leaves out thermal and zero-point expansion."]}, "run_times": {"this_property": ["r²SCAN single point, 2 runs (56 atoms): 4 s (18 k-points) and 12 s (80 k-points) on 16 vCPUs (AMD EPYC).", "r²SCAN single point with band energies, 3 runs (56 atoms, 18 k-points): from 6 s (bands at 15 k-points) to 17 s (bands at 80 k-points) on 16 vCPUs (AMD EPYC), summing to 30 s.", "r²SCAN+SOC single point with band energies (56 atoms, 18 k-points, with a search for the band edges over many further k-points): 46 s on 16 vCPUs (Intel Xeon).", "Together these used 25 vCPU-minutes."]}}